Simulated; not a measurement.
{"formula": "Li2IrO3", "space_group": "C2/m", "property": "the electronic and static permittivities, Born charges and optical vibrations at Γ", "method": {"name": "the dielectric response, starting from the crystal as relaxed in r²SCAN+D3", "program": "our DFT code", "as_run": ["In r²SCAN+D3 the gap is under 0.3 eV, so the crystal was relaxed again in PBEsol+U, with a U of 2.5 eV on Ir. Its cell is then 1.4% larger, and its gap on the k-mesh is 0.15 eV."], "in_general": "Perturbation theory gives the electronic permittivity and, except in most magnets, the Born charges. Where it can't take the ground state's functional, another stands in. Harmonic vibrations give the ions' part. Against measurements, r²SCAN's electronic permittivity was typically 5% off (HSE06's 2%), at worst 31% high or 66% low, and the top frequency 3%. Across 120 crystals, r²SCAN's static permittivity was typically 4% off below 20, and 21% above. Our DFT code gives the electrons' response and force constants. A repeat uses VASP. Our own scripts take slopes where runs give only forces or Berry phases, impose symmetry and sum rules, find the modes, and apply Gonze and Lee's formulas.", "caveats": ["In our tests on other crystals, without a U, PBEsol's electronic permittivity was typically 10% above measurement, and more at narrow gaps.", "In our tests r²SCAN's ε∞ was 7% above measurement in GaAs, but 29% in Cu₂O, whose band edge has d states."]}, "caution": "Some of these results are doubtful; see the notes after them.", "values": {"electronic_permittivity": null, "static_permittivity": null, "refractive_index": null, "birefringence": null, "lowest_optical_vibration_at_Γ_in_cm⁻¹": null, "highest_vibration_at_Γ_without_the_longitudinal_shift_in_cm⁻¹": null, "highest_vibration_at_Γ_with_the_longitudinal_shift_in_cm⁻¹": null}, "structure": {"cell": {"a": 5.026, "b": 8.824, "c": 5.06, "beta": 109.03}, "sites": [["Li", "2a", 0, 0, 0], ["Li", "2d", 0, 0.5, 0.5], ["Li", "4g", 0, 0.3431, 0], ["Ir", "4h", 0, 0.1701, 0.5], ["O", "4i", 0.2352, 0, 0.7336], ["O", "8j", 0.2498, 0.1696, 0.2593]], "relaxed_in": "r²SCAN+D3", "starting_structure": "a calculated one from the Open Quantum Materials Database"}, "notes_on_the_results": {"notes": ["In r²SCAN+D3 the gap is under 0.3 eV, so the crystal was relaxed again in PBEsol+U, with a U of 2.5 eV on Ir. Its cell is then 1.4% larger, and its gap on the k-mesh is 0.15 eV. In our tests on other crystals, without a U, PBEsol's electronic permittivity was typically 10% above measurement, and more at narrow gaps.", "This tool's values are printed only as calculated, and are too unsure to count as results. In PBEsol+U the least direct gap is only 0.16 eV, under our limit of 0.3 eV, below which the response to a field may not be converged.", "Our DFT code calculated the response to a field and the vibrations at Γ by perturbation theory in PBEsol+U, for the relaxed crystal, in its magnetic order and averaged over that order's domains. The k-mesh may be coarse for the vibrations. It wasn't refined further, since a small error in their forces would change the static permittivity by under 4%.", "Electronic permittivity ε∞, with the ions held: 22.27 along b, and from 8.46 to 69.93 in the plane of a and c, with a mean of 33.55. Well below the gap and above the vibrations, the mean gives a refractive index of 5.793, and the birefringence is 5.454. In PBEsol+U, whose gaps are usually too narrow, the least direct gap is only 0.16 eV, so the index and the figures that follow from it may be too large. In our tests r²SCAN's ε∞ was 7% above measurement in GaAs, but 29% in Cu₂O, whose band edge has d states.", "Born charges in e, as means over directions: Li1 +1.36 (principal values +0.97, +1.36 and +1.75), Li2 +0.78 (principal values +0.26, +1.02 and +1.04), Li3 +1.34 (principal values +1.11, +1.15 and +1.76), Ir +3.46 (principal values +1.68, +3.59 and +5.10), O1 −2.77 (principal values −5.42, −2.04 and −0.84), O2 −1.55 (principal values −2.79, −1.74 and −0.12).", "Static permittivity, with the ions free and the cell held: 39.7 along b, and from 17.8 to 80.8 in the plane of a and c, with a mean of 46.1. Of the 12.5 that the ions add to the mean, 2.35 comes from the vibration at 199 cm⁻¹ (kinetic energy 94% Li), 1.99 from that at 416 cm⁻¹ (65% O and 35% Li) and 1.52 from that at 207 cm⁻¹ (94% Li). The polar vibrations' mean frequency, weighted by what each adds and taken over inverse squares, is 284 cm⁻¹.", "Optical vibrations at Γ, without the longitudinal shift, run from 167 to 615 cm⁻¹, and number 33. The lowest one's kinetic energy is 91% Ir, and the highest one's 100% O. With the field that a long polar wave brings, the polar vibrations reach 575 cm⁻¹ at most, so the highest frequency is still the 615 of one that isn't polar."], "on_the_method": {"caveats": ["This tool's values are printed only as calculated, and are too unsure to count as results.", "Our DFT code calculated the response to a field and the vibrations at Γ by perturbation theory in PBEsol+U, for the relaxed crystal, in its magnetic order and averaged over that order's domains. The k-mesh may be coarse for the vibrations. It wasn't refined further, since a small error in their forces would change the static permittivity by under 4%.", "In PBEsol+U, whose gaps are usually too narrow, the least direct gap is only 0.16 eV, so the index and the figures that follow from it may be too large."]}}, "run_times": {"this_calculation": ["Our DFT code, PBEsol+U single point, 12 runs (24 atoms, spin-polarised): from 10 s (30 k-points, light settings) to 33 s (48 k-points) on 4 vCPUs (Intel Xeon), summing to 4.3 min.", "Our DFT code, PBEsol+U single point, 2 runs (24 atoms, spin-polarised): 16 s (240 k-points) and 20 s (210 k-points) on 16 vCPUs.", "Our DFT code, PBEsol+U search for the lowest filling of the orbitals, 2 runs (24 atoms, 18 k-points, spin-polarised, light settings): 11 to 28 s each on 4 vCPUs (Intel Xeon).", "Our DFT code, PBEsol+U relaxation (24 atoms, 108 k-points, spin-polarised, 10 steps): 21 s on 16 vCPUs (AMD EPYC).", "Our DFT code, PBEsol+U single point with band energies, 3 runs (24 atoms, 210 k-points, spin-polarised): from 12 s (bands at 30 k-points) to 35 s (bands at 348 k-points) on 16 vCPUs, summing to 76 s.", "Our DFT code, PBEsol+U DFPT Γ-point phonons, permittivity and Born charges with their ground state (24 atoms, 210 k-points, 1,344-point k-mesh for the field's response in a reduced basis, spin-polarised): 31 min on 32 vCPUs (AMD EPYC).", "Together these used 18 vCPU-hours."]}}